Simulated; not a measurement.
{"formula": "C8H7KO2S", "space_group": "P2_1/c", "property": "refractive index and optical absorption", "method": {"name": "r²SCAN+rVV10 by independent particles, moved to HSE06's gap, without excitons, local fields, phonons or spin–orbit coupling", "program": "dft", "known_error": "In our tests on 54 crystals with direct gaps over 1.2 eV, it missed the refractive index measured below the gap by 3% on average, while Abbe numbers were about a quarter too high, and absorption near the edge was often only half the measured."}, "notes": ["Local fields would lower the index and the absorption most for light polarised perpendicular to its layers. In our tests on four layered semiconductors, that index less the one within the layers was 0.2 to 0.6 too high, so a large birefringence may be half the real one, and a small one many times too small or of the wrong sign.", "Coordinates of k are in the reciprocal axes of the conventional cell.", "The remaining notes are on the crystal's structure and ground state.", "The gap in r²SCAN+rVV10 is typically 20 to 30% too narrow, by our tests."], "structure": {"cell": {"a": 14.976, "b": 6.944, "c": 8.187, "beta": 99.66}, "sites": [["K", "4e", 0.0609, 0.1117, 0.3023], ["H", "4e", 0.2411, 0.1126, 0.1519], ["H", "4e", 0.2604, 0.6414, 0.42], ["H", "4e", 0.3334, 0.5395, 0.7331], ["H", "4e", 0.3361, 0.2119, 0.2863], ["H", "4e", 0.4288, 0.6117, 0.4808], ["H", "4e", 0.4285, 0.0721, 0.4807], ["H", "4e", 0.5116, 0.504, 0.2582], ["C", "4e", 0.1495, 0.5791, 0.1306], ["C", "4e", 0.2508, 0.5606, 0.1667], ["C", "4e", 0.2933, 0.0852, 0.2587], ["C", "4e", 0.2983, 0.5967, 0.3246], ["C", "4e", 0.2979, 0.0017, 0.5421], ["C", "4e", 0.3923, 0.5782, 0.3583], ["C", "4e", 0.3918, 0.0221, 0.5756], ["C", "4e", 0.4385, 0.5195, 0.2335], ["O", "4e", 0.1034, 0.0613, 0.6615], ["O", "4e", 0.2465, 0.0426, 0.3929], ["S", "4e", 0.1057, 0.7093, 0.5422]], "relaxed_in": "r²SCAN+rVV10", "starting_structure": "a measured one from the Crystallography Open Database"}, "values": {"refractive_index_at_long_wavelengths": 1.78, "electronic_permittivity": 3.17, "refractive_index_at_589_nm": 1.83, "refractive_index_at_589_nm_by_polarisation": {"along b": 1.76, "at 27° from c": 1.82, "at 37° from a": 1.91}, "birefringence_at_long_wavelengths": 0.134, "birefringence_at_589_nm": 0.15, "abbe_number": 22, "onset_of_direct_absorption_at_1_per_μm_eV": 4.34, "onset_above_band_gap_eV": 0.03, "onset_of_direct_absorption_at_10_per_μm_eV": 4.49, "direct_absorption_at_589_nm_per_μm": 0, "efficiency_of_an_ideal_solar_cell_0.5_μm_thick_by_direct_absorption_percent": 0.0}, "ground_state": {"method": "r²SCAN+rVV10", "program": "dft", "energy_above_hull_meV_per_atom": 198, "magnetic_order": "none"}, "notes_on_the_results": {"notes": ["Every transition is moved up by 0.87 eV, which makes the least direct gap 4.31 eV, as in HSE06. That is also its band gap.", "The transition across r²SCAN+rVV10's least direct gap, at a point near k = (0.37, 0, −0.13), is weak: its Kane energy 2|p|²/m is 0.03 eV, as a mean over polarisations. The first transition at that point whose mean Kane energy is 1 eV or more lies 0.70 eV higher.", "The polarisations' onsets lie close together: their spread, from where one reaches 1 per μm to where all do, is 0.04 eV.", "Up to 11 eV, the mean ε₂, smoothed by 0.1 eV, has 5 peaks, of which the lowest in energy and the most prominent are 3.9 at 5.4 eV, 4.2 at 5.9 eV, 2.5 at 6.9 eV and 2.1 at 9.2 eV.", "The onsets share the error of HSE06's gap. In our tests on crystals other than halides to which it gave 4 to 6 eV, HSE06 missed 14 measured band gaps by 0.4 eV on average, nearly always too narrow, and 28 edges of absorption by as much, either way.", "The remaining notes are on the crystal's structure and ground state.", "Its volume ends 6% smaller than in the measured structure from which it began. The calculation leaves out thermal and zero-point expansion."]}, "run_times": {"this_property": ["HSE06 single point with band energies (76 atoms, 9 k-points, bands at 10 k-points): 36 s on 32 vCPUs (AMD EPYC).", "r²SCAN+rVV10 single point with independent-particle optics (76 atoms, 24 k-points, 327 bands, k·p interpolation between the k-points): 49 s on 16 vCPUs (AMD EPYC).", "r²SCAN+rVV10 single point with independent-particle optics (76 atoms, 24 k-points, 1 k-point for the optics, 109 empty bands): 45 s on 16 vCPUs (AMD EPYC).", "Together these used 44 vCPU-minutes."]}}